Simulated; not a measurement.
{"formula": "Ba2InSn2", "space_group": "C2/m", "property": "relaxed structure and formation energy", "method": {"name": "r²SCAN", "program": "dft", "known_error": "On alloys and other crystals with few anions or none in our tests, it missed measured formation enthalpies by 0.05 eV per atom and volumes by 1.5% on average. Its competing phases and elements may have used any of our builds. Put on one zero, their energies agreed within 0.13 meV per atom in nine of ten, but about one magnetic run in fifty ended in another state."}, "notes": ["A learned potential took the relaxation's first steps, and DFT finished it. No distortion of lower symmetry was looked for, except any that an order of spins or orbitals brings, so the crystal may be unstable against one.", "The values with spin–orbit coupling rest on a further run, with no atom moved. All the others leave it out.", "The hull is built from a list of measured and predicted phases of these elements, in the same method. Most of those were relaxed by a learned potential and then loosely by DFT, which in a few left the potential's cell as it was.", "The states at the Fermi level are averaged over about 0.1 eV.", "A label such as Ba1 counts that element's sites, in the structure's order.", "The formation energy is relative to bcc Ba, tetragonal In and grey Sn.", "Our list of phases has no other structure of this formula, so none was compared.", "r²SCAN puts grey tin, the reference for Sn, about 0.1 eV per atom too far below white tin, the metal (against the real difference in Mehl et al., arXiv:2010.07168). So a metal's formation energy can be about 0.1 eV too high for each Sn atom, as our fit to measured intermetallics also finds, with a wide scatter. That changes its energy above the hull only where elemental Sn is a competing phase."], "structure": {"cell": {"a": 13.126, "b": 5.087, "c": 12.117, "beta": 117.13}, "sites": [["Ba", "4i", 0.0015, 0, 0.1657], ["Ba", "4i", 0.1801, 0, 0.6069], ["In", "4i", 0.3029, 0, 0.1523], ["Sn", "4i", 0.3377, 0, 0.9252], ["Sn", "4i", 0.4737, 0, 0.6095]], "relaxed_in": "r²SCAN", "before_relaxation": {"source": "a calculated one from the Alexandria database", "space_group": "C2/m", "cell": {"a": 13.075, "b": 5.133, "c": 12.186, "beta": 117.11}, "sites": [["Ba", "4i", 0.0028, 0, 0.1695], ["Ba", "4i", 0.1819, 0, 0.6084], ["In", "4i", 0.3006, 0, 0.152], ["Sn", "4i", 0.3433, 0, 0.928], ["Sn", "4i", 0.4722, 0, 0.6082]]}}, "values": {"formation_energy_eV_per_atom": -0.726, "energy_above_hull_meV_per_atom": 34, "cohesive_energy_eV_per_atom": 3.32, "band_gap_eV": 0.0, "states_at_fermi_level_per_eV_per_atom": 0.17, "unenhanced_sommerfeld_coefficient_mJ_per_K2_per_mol_of_atoms": 0.39, "density_g_per_cm3": 5.78, "volume_Å3_per_atom": 36.0, "magnetic_order": "none", "formation_energy_with_spin_orbit_eV_per_atom": -0.729, "band_gap_with_spin_orbit_eV": 0.0, "states_at_fermi_level_with_spin_orbit_per_eV_per_atom": 0.16, "dimensions_of_bonding": 3, "is_polar": false, "nearest_neighbours_Å": {"In–Sn": 2.99, "Sn–Sn": 3.03, "Ba–Sn": 3.45, "Ba–In": 3.59}, "neighbours": {"Ba1": "4 In (2 at 3.59, 1 at 4.03 and 1 at 4.09 Å), 7 Sn at 3.63 to 4.07 Å and 4 Ba (1 at 4.00, 1 at 4.39 and 2 at 4.59 Å)", "Ba2": "6 Sn at 3.45 to 3.84 Å, 2 In at 3.80 Å and 6 Ba at 4.23 to 4.59 Å", "In": "4 Sn (1 at 2.99 and 3 at 3.03 Å) and 6 Ba at 3.59 to 4.09 Å", "Sn1": "3 In (1 at 2.99 and 2 at 3.03 Å), 6 Ba at 3.45 to 4.07 Å and 1 Sn at 3.79 Å", "Sn2": "1 Sn at 3.03 Å, 1 In at 3.03 Å (Sn–Sn–In 109°) and 7 Ba at 3.55 to 3.84 Å"}, "lowest_mixture_of_other_formulas": [{"formula": "BaInSn", "space_group": "P6_3/mmc", "share_of_atoms": 0.6, "formation_energy_eV_per_atom": -0.702, "structure_is_from": "OQMD"}, {"formula": "BaSn", "space_group": "Cmcm", "share_of_atoms": 0.4, "formation_energy_eV_per_atom": -0.846, "structure_is_from": "the Materials Project"}], "energy_above_that_mixture_meV_per_atom": 34}, "notes_on_the_results": {"notes": ["No moments survive from a start with parallel spins.", "It has no gap, as the valence and conduction bands overlap, by at least 0.29 eV.", "With spin–orbit coupling it has no gap, as the valence and conduction bands overlap by at least 0.24 eV. Without it there is none, as they overlap by at least 0.29 eV. The two overlaps come from different k-points, so a change in them needn't all be the coupling's."]}, "run_times": {"relaxation_and_ground_state": ["The learned potential PET-MAD, first guess at the structure, which DFT may not use (10 atoms): 11 s on 4 vCPUs (AMD EPYC).", "r²SCAN single point, 2 runs (10 atoms): 15 s (98 k-points, light settings) and 19 s (30 k-points, spin-polarised) on 4 vCPUs (AMD EPYC).", "r²SCAN single point (10 atoms, 98 k-points, spin-polarised, light settings): 10 s on 16 vCPUs (AMD EPYC).", "r²SCAN relaxation, 2 runs (10 atoms): 20 s (288 k-points, 4 steps) and 21 s (120 k-points, 8 steps) on 16 vCPUs (AMD EPYC).", "r²SCAN single point with band energies, 3 runs (10 atoms, 128 k-points): from 9 s (bands at 38 k-points) to 21 s (bands at 182 k-points) on 16 vCPUs (AMD EPYC), summing to 40 s.", "r²SCAN single point with density of states (10 atoms, 64 k-points, 512-point k-mesh for the density of states): 14 s on 16 vCPUs (AMD EPYC).", "r²SCAN+SOC single point with density of states (10 atoms, 64 k-points, 512-point k-mesh for the density of states): 43 s on 16 vCPUs (AMD EPYC).", "r²SCAN+SOC single point with band energies (10 atoms, 64 k-points, bands at 13 k-points): 17 s on 16 vCPUs (AMD EPYC).", "Together these used 47 vCPU-minutes."]}}